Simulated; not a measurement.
{"formula": "Mg2AuGa3", "space_group": "Pmm2", "property": "orbital make-up of the electronic states", "method": {"name": "r²SCAN, with Löwdin's projections of the states", "program": "our DFT code", "known_error": "In our tests on 61 crystals, our DFT code and VASP agreed within 0.05 eV on a centre and 1 point on a share nine times in ten, but another choice of orbitals often changes a share by 10 to 60% of itself, and typically moves a centre by 0.1 eV, or by 0.3 for an early metal's d and 0.7 for a metal's p."}, "notes": ["Our DFT code projects the states on free atoms' orbitals, made orthogonal by Löwdin's method, and our own script averages over energy, so counts and shares are approximate.", "A shell's centre is the mean energy of the middle 80% of its filled states, over all its element's atoms, and its marks are the means around their 10% and 90% points. Its count includes its share of the bonds, so a formally empty shell has one too.", "Energies are from the Fermi level, and states are counted down to −12 eV, or −17 for Ga 4s and Ga 4p. A shell may have gaps between its marks, so its centre is a mean and needn't be a level. Weight in a distant band can pull a mark far out, and the centre too.", "Densities of states are of both spins, and are converged to about 5%, except beside narrow peaks and in dips. Those at the Fermi level are averaged over about 0.1 eV, so beside a steep edge they take in its tail.", "The rest of the states lies in shells that aren't named, such as most elements' outer s, or in no orbital, as between the atoms. Most metals' empty p shells aren't projected on, so their neighbours' counts and shares take in part of that weight.", "These states are calculated without spin–orbit coupling, which would split Au 5d."], "structure": {"cell": {"a": 3.31, "b": 4.424, "c": 7.48}, "sites": [["Mg", "1a", 0, 0, 0], ["Mg", "1b", 0, 0.5, 0.4667], ["Au", "1c", 0.5, 0, 0.3172], ["Ga", "1c", 0.5, 0, 0.6567], ["Ga", "1d", 0.5, 0.5, 0.1438], ["Ga", "1d", 0.5, 0.5, 0.8123]], "relaxed_in": "r²SCAN", "starting_structure": "a calculated one from the Alexandria database"}, "values": {"filled_shells": {"Au 5d": {"electrons_per_atom": 9.7, "centre_eV": -5.49, "lower_mark_eV": -6.4, "upper_mark_eV": -4.1}, "Ga 4s": {"electrons_per_atom": 1.3, "centre_eV": -6.8, "lower_mark_eV": -9.9, "upper_mark_eV": -1.9}, "Ga 4p": {"electrons_per_atom": 2.7, "centre_eV": -3.65, "lower_mark_eV": -8.0, "upper_mark_eV": -0.7}}, "states_at_the_fermi_level_per_eV_per_atom": 0.27, "mean_states_per_eV_per_atom_in_ranges_from_the_fermi_level": {"−1.5 to 0 eV": 0.29, "−0.3 to 0 eV": 0.27, "0 to 0.3 eV": 0.27, "0 to 1.5 eV": 0.31}, "shares_at_the_fermi_level_percent": {"Ga 4p": 64, "Ga 4s": 10, "Au 5d": 4, "the rest": 22}, "states_at_the_fermi_level_per_eV_per_atom_of_its_element": {"Au 5d": 0.065, "Ga 4s": 0.056, "Ga 4p": 0.35}}, "ground_state": {"method": "r²SCAN", "program": "our DFT code", "energy_above_hull_meV_per_atom": 46, "magnetic_order": "none"}, "notes_on_the_results": {"notes": ["Within 1.5 eV of the Fermi level the density of states, per eV and atom and averaged over about 0.1 eV, is highest (0.34) at the upper end of that range. Within 1.5 eV of the Fermi level it is lowest (0.26) at −0.05 eV."]}, "run_times": {"this_property": ["Our DFT code, r²SCAN single point with density of states (6 atoms, 440 k-points, 2,700-point k-mesh for the density of states): 21 s on 16 vCPUs (AMD EPYC)."]}}